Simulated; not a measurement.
{"formula": "Y2Cu6Al", "space_group": "P-3m1", "property": "relaxed structure and formation energy", "method": {"name": "r²SCAN", "program": "dft", "known_error": "On alloys and other crystals with few anions or none in our tests, it missed measured formation enthalpies by 0.05 eV per atom and volumes by 1.5% on average. Its competing phases and elements may have used any of our builds. Put on one zero, their energies agreed within 0.13 meV per atom in nine of ten, but about one magnetic run in fifty ended in another state."}, "notes": ["A learned potential took the relaxation's first steps, and DFT finished it. No distortion of lower symmetry was looked for, except any that an order of spins or orbitals brings, so the crystal may be unstable against one.", "The hull is built from a list of measured and predicted phases of these elements, in the same method. Most of those were relaxed by a learned potential and then loosely by DFT, which in a few left the potential's cell as it was.", "In our tests the cohesive energies of 22 transition metals missed by 0.4 eV per atom on average, and a compound carries its elements' errors in proportion.", "The states at the Fermi level are averaged over about 0.1 eV.", "The formation energy is relative to hcp Y (ferromagnetic in r²SCAN, unlike the real metal; the moments lower that metal by about 40 meV per Y atom), fcc Cu and fcc Al.", "Our list of phases has no other structure of this formula, so none was compared."], "values": {"formation_energy_eV_per_atom": -0.243, "energy_above_hull_meV_per_atom": 60, "cohesive_energy_eV_per_atom": 4.15, "band_gap_eV": 0.0, "states_at_fermi_level_per_eV_per_atom": 0.42, "unenhanced_sommerfeld_coefficient_mJ_per_K2_per_mol_of_atoms": 0.99, "density_g_per_cm3": 6.79, "volume_Å3_per_atom": 15.92, "magnetic_order": "none", "dimensions_of_bonding": 3, "is_polar": false, "nearest_neighbours_Å": {"Cu–Cu": 2.46, "Cu–Al": 2.55, "Y–Cu": 2.9}, "neighbours": {"Y": "12 Cu (6 at 2.90, 3 at 3.16 and 3 at 3.19 Å), 3 Al at 3.25 Å and 3 Y at 3.59 Å", "Cu": "6 Cu (2 at 2.46, 2 at 2.51 and 2 at 2.90 Å), 1 Al at 2.55 Å and 4 Y (2 at 2.90, 1 at 3.16 and 1 at 3.19 Å)", "Al": "6 Cu at 2.55 Å and 6 Y at 3.25 Å [icosahedron]"}, "lowest_mixture_of_other_formulas": [{"formula": "YCu4Al", "space_group": "Cmmm", "share_of_atoms": 0.667, "formation_energy_eV_per_atom": -0.332, "structure_is_by_analogy": true}, {"formula": "YCu2", "space_group": "Imma", "share_of_atoms": 0.333, "formation_energy_eV_per_atom": -0.244, "structure_is_from": "the Materials Project"}], "energy_above_that_mixture_meV_per_atom": 60}, "structure": {"cell": {"a": 5.414, "c": 5.647}, "sites": [["Y", "2d", "1/3", "2/3", 0.1564], ["Cu", "6i", 0.1787, 0.8213, 0.6593], ["Al", "1a", 0, 0, 0]], "relaxed_in": "r²SCAN", "before_relaxation": {"source": "a calculated one from the Alexandria database", "space_group": "P-3m1", "cell": {"a": 5.52, "c": 5.584}, "sites": [["Y", "2d", "1/3", "2/3", 0.154], ["Cu", "6i", 0.1802, 0.8198, 0.6613], ["Al", "1a", 0, 0, 0]]}}, "notes_on_the_results": {"notes": ["No lower state came from starting with parallel or opposed spins."]}, "run_times": {"relaxation_and_ground_state": ["The learned potential PET-MAD, first guess at the structure, which DFT may not use (9 atoms): 14 s on 4 vCPUs (AMD EPYC).", "r²SCAN single point, 8 runs (9 atoms): from 9 s (336 k-points, light settings) to 23 s (336 k-points, spin-polarised, light settings) on 4 vCPUs (AMD EPYC), summing to 1.9 min.", "r²SCAN single point, 4 runs (18 atoms, spin-polarised, light settings): from 12 s (192 k-points) to 25 s (168 k-points) on 16 vCPUs (AMD EPYC), summing to 72 s.", "r²SCAN relaxation (9 atoms, 336 k-points, 5 steps): 8 s on 16 vCPUs (AMD EPYC).", "r²SCAN single point with band energies (9 atoms, 448 k-points, bands at 162 k-points): 8 s on 16 vCPUs (AMD EPYC).", "Together these used 32 vCPU-minutes."]}}